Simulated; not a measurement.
{"formula": "Bi3GaO6", "space_group": "P2_1/c", "property": "orbital make-up of the electronic states", "method": {"name": "r²SCAN, with Löwdin's projections of the states", "program": "our DFT code", "known_error": "In our tests on 61 crystals, our DFT code and VASP agreed within 0.05 eV on a centre and 1 point on a share nine times in ten, but another choice of orbitals often changes a share by 10 to 60% of itself, and typically moves a centre by 0.1 eV, or by 0.3 for an early metal's d and 0.7 for a metal's p."}, "notes": ["Our DFT code projects the states on free atoms' orbitals, made orthogonal by Löwdin's method, and our own script averages over energy, so counts and shares are approximate.", "A shell's centre is the mean energy of the middle 80% of its filled states, over all its element's atoms, and its marks are the means around their 10% and 90% points. Its count includes its share of the bonds, so a formally empty shell has one too.", "What a shell has below the lowest energy that is counted, as in the 2s bands of N, O and F, is left out, so its count can be short.", "Energies are from the valence-band top, and states are counted down to −12 eV, or −17 for Bi 6s and Ga 4s. A shell may have gaps between its marks, so its centre is a mean and needn't be a level. Weight in a distant band can pull a mark far out, and the centre too.", "The shares of the highest filled and the lowest empty state are means over any states that are degenerate with them. Those within 0.3 eV can differ, since a flatter band nearby can outweigh that state.", "The rest of the states lies in shells that aren't named, such as most elements' outer s, or in no orbital, as between the atoms.", "These states are calculated without spin–orbit coupling, which would split Bi 6p.", "The remaining notes are on the crystal's structure and ground state.", "With spin–orbit coupling a gap in r²SCAN is usually too narrow, so it needn't be nearer the real one than the gap without."], "caution": "The crystal's structure or ground state is in some doubt; see the notes after the results.", "values": {"filled_shells": {"Bi 6s": {"electrons_per_atom": 1.8, "centre_eV": -8.48, "lower_mark_eV": -10.2, "upper_mark_eV": -0.7}, "Bi 6p": {"electrons_per_atom": 1.4, "centre_eV": -3.86, "lower_mark_eV": -5.6, "upper_mark_eV": -1.8}, "Ga 4s": {"electrons_per_atom": 0.5, "centre_eV": -5.94, "lower_mark_eV": -7.6, "upper_mark_eV": -4.0}, "Ga 4p": {"electrons_per_atom": 0.8, "centre_eV": -4.1, "lower_mark_eV": -6.4, "upper_mark_eV": -1.9}, "O 2p": {"electrons_per_atom": 5.0, "centre_eV": -2.73, "lower_mark_eV": -5.8, "upper_mark_eV": -0.7}}, "shares_within_0.3_eV_of_the_valence_band_top_percent": {"O 2p": 78, "Bi 6s": 16, "Bi 6p": 3, "Ga 4p": 1, "the rest": 3}, "shares_within_0.3_eV_of_the_conduction_band_bottom_percent": {"Bi 6p": 59, "O 2p": 20, "Bi 6s": 3, "Ga 4s": 2, "Ga 4p": 2, "the rest": 14}, "shares_of_the_highest_filled_state_percent": {"O 2p": 80, "Bi 6s": 16, "Bi 6p": 1, "the rest": 2}, "shares_of_the_lowest_empty_state_percent": {"Bi 6p": 60, "O 2p": 18, "Bi 6s": 3, "Ga 4p": 2, "Ga 4s": 1, "the rest": 15}}, "structure": {"cell": {"a": 5.528, "b": 6.167, "c": 9.735, "beta": 123.3}, "sites": [["Bi", "2a", 0, 0, 0], ["Bi", "4e", 0.224, 0.038, 0.7351], ["Ga", "2d", 0.5, 0, 0.5], ["O", "4e", 0.1436, 0.157, 0.4604], ["O", "4e", 0.2692, 0.7195, 0.4229], ["O", "4e", 0.4046, 0.0608, 0.2731]], "relaxed_in": "r²SCAN", "starting_structure": "a calculated one from the Alexandria database"}, "ground_state": {"method": "r²SCAN", "program": "our DFT code", "energy_above_hull_meV_per_atom": 116, "magnetic_order": "none"}, "notes_on_the_results": {"notes": ["The remaining notes are on the crystal's structure and ground state.", "Another structure of this formula, one from Alexandria in space group Cmc2_1, lies 58 meV per atom below the crystal.", "Without spin–orbit coupling, a wide gap in r²SCAN of an oxide of Bi is typically within about 10% of the measured edge of absorption."]}, "run_times": {"this_property": ["Our DFT code, r²SCAN single point with density of states (20 atoms, 60 k-points, 630-point k-mesh for the density of states): 43 s on 16 vCPUs (AMD EPYC)."]}}